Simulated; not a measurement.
{"formula": "Pd2Pt3Zn3", "space_group": "Immm", "property": "optical response and colour of a metal", "method": {"name": "r²SCAN", "program": "dft", "known_error": "In our tests on 21 metals, its reflectance near 633 nm missed the measured one by 4 percentage points in the median, but by 19 to 28 in copper, TiN and AuAl₂, and in an earlier test by 38 in VN."}, "notes": ["The spectrum is that of independent particles, without local fields or spin–orbit coupling. The free electrons' damping isn't calculated, but taken as 0.1 eV. The transitions between bands are smeared by 0.1 eV, and their lifetimes, which would smooth peaks and dips, are left out.", "A reflectance is a flat surface's at normal incidence, and the colour is that of its mirror reflection in daylight. They and ε are means over polarisations. The film is free-standing and has that mean ε, and the sunlight is AM1.5G. The sphere is far smaller than the wavelength, and a value for a range is a mean over photon energy.", "The lowest plasmon is taken as the first energy at which ε₁ rises through zero with an ε₂ under 2, or under 5 if that zero is sharp."], "values": {"unscreened_plasma_energy_of_free_electrons_eV": 4.45, "least_unscreened_plasma_energy_over_polarisations_eV": 3.82, "polarisation_of_plasmon_and_onset": "along a", "lowest_plasmon_eV": null, "interband_onset_eV": null, "reflectance_percent": {"450 nm": 63, "550 nm": 66, "633 nm": 64, "650 nm": 64}, "permittivity_at_633_nm": {"ε1": -7.5, "ε2": 27}, "interband_ε2": {"0.5 eV": 102, "0.75 eV": 56, "1 eV": 41, "1.25 eV": 32, "1.5 eV": 33, "2 eV": 27, "3 eV": 9.9, "5 eV": 6.1}, "plasmonic_quality_−ε1/ε2_at_633_nm": 0.27, "colour_CIELAB": {"L*": 85, "a*": -2, "b*": 2, "C*": 3}, "sunlight_absorbed_by_an_opaque_piece_percent": 34, "daylight_through_a_10_nm_film_percent": 18, "width_of_hyperbolic_range_eV": 0.0, "absorption_of_a_small_sphere_in_water_um2_per_um3": {"400 to 700 nm": 16, "700 to 1350 nm": 4.2}, "mean_interband_ε2_from_800_to_2500_nm": 47}, "structure": {"cell": {"a": 3.671, "b": 4.033, "c": 15.609}, "sites": [["Pd", "4i", 0, 0, 0.2438], ["Pt", "2a", 0, 0, 0], ["Pt", "4j", 0.5, 0, 0.3781], ["Zn", "2c", 0.5, 0.5, 0], ["Zn", "4j", 0.5, 0, 0.1271]], "relaxed_in": "r²SCAN", "starting_structure": "a calculated one from the Alexandria database"}, "ground_state": {"method": "r²SCAN", "program": "dft", "energy_above_hull_meV_per_atom": 33, "magnetic_order": "none"}, "notes_on_the_results": {"notes": ["The free electrons' plasma energy is 4.45 eV (5.2 along a, 4.2 along b and 3.8 along c). The plasmon is given for light polarised along a, where the crystal conducts best. That polarisation's ε₁ first rises through zero at 7.28 eV, but with an ε₂ of 4.1 that is too damped to count as a plasmon. With such a loss a zero counts only if its width is under a fifth of its energy, and this one's width is more than that energy. That polarisation has no plasmon up to 24 eV.", "For light polarised along a, the ε₂ of the transitions between bands is already over 1 at 0.3 eV, the lowest energy that is looked at, so no onset is given.", "At 633 nm, depending on the polarisation, it reflects 67% along a, 64% along b and 62% along c, a contrast of 4 points by the unrounded values.", "The absorption of a small sphere of it in water has no strong, clear peak between 0.5 and 5 eV, but rises to 70 μm² per μm³ by 5 eV. The sphere's plasmon needs ε₁ near −3.5 and a small ε₂.", "From 5.17 eV to 6.09 eV, ε₁ is negative for one polarisation and positive for another, and that is the widest of several such stretches. But to count as hyperbolic it has to be larger in size than ε₂ in both, and no such range is 0.05 eV wide. Within that stretch it comes nearest at 5.48 eV, where ε is −0.73 + 5.4i along a, 0.67 + 5.2i along b and −0.06 + 5.3i along c."]}, "run_times": {"this_property": ["r²SCAN single point with independent-particle optics (8 atoms, 512 k-points, 126 bands, k·p interpolation between the k-points): 1.9 min on 4 vCPUs (AMD EPYC)."]}}